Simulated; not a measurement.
{"formula": "Ta4W3Al", "space_group": "Pmmm", "property": "orbital make-up of the electronic states", "method": {"name": "r²SCAN, with Löwdin's projections of the states", "program": "our DFT code", "known_error": "In our tests on 61 crystals, our DFT code and VASP agreed within 0.05 eV on a centre and 1 point on a share nine times in ten, but another choice of orbitals often changes a share by 10 to 60% of itself, and typically moves a centre by 0.1 eV, or by 0.3 for an early metal's d and 0.7 for a metal's p."}, "notes": ["Our DFT code projects the states on free atoms' orbitals, made orthogonal by Löwdin's method, and our own script averages over energy, so counts and shares are approximate.", "A shell's centre is the mean energy of the middle 80% of its filled states, over all its element's atoms, and its marks are the means around their 10% and 90% points. Its count includes its share of the bonds, so a formally empty shell has one too.", "Energies are from the Fermi level, and states are counted down to −17 eV. A shell may have gaps between its marks, so its centre is a mean and needn't be a level. Weight in a distant band can pull a mark far out, and the centre too.", "Densities of states are of both spins, and are converged to about 5%, except beside narrow peaks and in dips. Those at the Fermi level are averaged over about 0.1 eV, so beside a steep edge they take in its tail.", "The rest of the states lies in shells that aren't named, such as most elements' outer s, or in no orbital, as between the atoms. Most metals' empty p shells aren't projected on, so their neighbours' counts and shares take in part of that weight.", "These states are calculated without spin–orbit coupling, which would split Ta 5d and W 5d."], "structure": {"cell": {"a": 3.28, "b": 4.503, "c": 9.102}, "sites": [["Ta", "1a", 0, 0, 0], ["Ta", "1c", 0, 0, 0.5], ["Ta", "2r", 0, 0.5, 0.2468], ["W", "1f", 0.5, 0.5, 0], ["W", "2s", 0.5, 0, 0.258], ["Al", "1h", 0.5, 0.5, 0.5]], "relaxed_in": "r²SCAN", "starting_structure": "a calculated one from the Alexandria database"}, "values": {"filled_shells": {"Ta 5d": {"electrons_per_atom": 4.0, "centre_eV": -2.29, "lower_mark_eV": -4.6, "upper_mark_eV": -0.6}, "W 5d": {"electrons_per_atom": 5.0, "centre_eV": -2.11, "lower_mark_eV": -4.2, "upper_mark_eV": -0.6}, "Al 3p": {"electrons_per_atom": 2.4, "centre_eV": -3.18, "lower_mark_eV": -6.3, "upper_mark_eV": -0.8}}, "states_at_the_fermi_level_per_eV_per_atom": 0.49, "mean_states_per_eV_per_atom_in_ranges_from_the_fermi_level": {"−1.5 to 0 eV": 1.05, "−0.3 to 0 eV": 0.6, "0 to 0.3 eV": 0.42, "0 to 1.5 eV": 0.47}, "shares_at_the_fermi_level_percent": {"Ta 5d": 41, "W 5d": 36, "Al 3p": 6, "the rest": 17}, "states_at_the_fermi_level_per_eV_per_atom_of_its_element": {"Ta 5d": 0.41, "W 5d": 0.47, "Al 3p": 0.24}}, "ground_state": {"method": "r²SCAN", "program": "our DFT code", "energy_above_hull_meV_per_atom": 44, "magnetic_order": "none"}, "notes_on_the_results": {"notes": ["Within 1.5 eV of the Fermi level the density of states, per eV and atom and averaged over about 0.1 eV, is highest (1.49) at −1.45 eV. It stays above half of that from −2.53 to −0.33 eV, which reaches beyond those 1.5 eV. Within 1.5 eV of the Fermi level it is lowest (0.34) at +0.90 eV."]}, "run_times": {"this_property": ["Our DFT code, r²SCAN single point with density of states (8 atoms, 352 k-points, 2,400-point k-mesh for the density of states): 20 s on 16 vCPUs (AMD EPYC)."]}}